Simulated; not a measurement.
{"formula": "Sr5Ca3Mn3Ti5O24", "space_group": "P1", "property": "refractive index and optical absorption", "method": {"name": "r²SCAN+U by independent particles, moved to HSE06's gap, without excitons, local fields, phonons or spin–orbit coupling", "program": "dft", "known_error": "We have no test on magnets, and in our tests on 54 other crystals with direct gaps over 1.2 eV, it missed the refractive index measured below the gap by 3% on average."}, "notes": ["In a magnet one shift for all transitions is crude, and those within an ion's own shell, which colour many such crystals, are missing.", "The onsets share the error of HSE06's gap. In our tests on 44 magnetic insulators of 3d metals, HSE06 missed the measured gap, mostly an edge of absorption, by 0.7 eV on average, and was usually too wide.", "The remaining notes are on the crystal's structure and ground state.", "In our tests on oxides, the gap in r²SCAN with a U missed measured ones by 0.5 eV on average, and was about as often too wide as too narrow.", "r²SCAN+U can choose the wrong magnetic order, or give one to a crystal that really has none."], "caution": "The crystal's structure or ground state is in some doubt; see the notes after the results.", "values": {"refractive_index_at_long_wavelengths": 2.33, "electronic_permittivity": 5.43, "refractive_index_at_589_nm": 2.49, "refractive_index_at_589_nm_by_polarisation": {"nearly perpendicular to the bc plane": 2.45, "along c": 2.5, "at 5° from b": 2.51}, "birefringence_at_long_wavelengths": 0.024, "birefringence_at_589_nm": 0.06, "abbe_number": null, "onset_of_direct_absorption_at_1_per_μm_eV": 2.55, "onset_above_band_gap_eV": 0.3, "onset_of_direct_absorption_at_10_per_μm_eV": 3.03, "direct_absorption_at_589_nm_per_μm": 0, "efficiency_of_an_ideal_solar_cell_0.5_μm_thick_by_direct_absorption_percent": 10.1}, "structure": {"cell": {"a": 7.692, "b": 7.676, "c": 7.668, "alpha": 90, "beta": 90.01, "gamma": 89.88}, "sites": [["Sr", "1a", 0, 0, 0], ["Sr", "1a", 0.0058, -0.0099, 0.5029], ["Sr", "1a", 0.4952, -0.0131, 0.5029], ["Sr", "1a", 0.5009, 0.4938, 0.5028], ["Sr", "1a", 0.4882, 0.9961, 0.9996], ["Ca", "1a", 0.012, 0.4871, 0.5055], ["Ca", "1a", 0.0028, 0.5065, 1.0005], ["Ca", "1a", 0.4798, 0.5041, 0.9998], ["Mn", "1a", 0.2478, 0.2485, 0.7524], ["Mn", "1a", 0.2468, 0.7429, 0.7525], ["Mn", "1a", 0.2465, 0.7434, 0.2505], ["Ti", "1a", 0.2469, 0.2487, 0.2504], ["Ti", "1a", 0.7496, 0.249, 0.251], ["Ti", "1a", 0.7503, 0.2492, 0.7525], ["Ti", "1a", 0.7506, 0.7415, 0.251], ["Ti", "1a", 0.7505, 0.7418, 0.7524], ["O", "1a", 0.2242, 0.496, 0.7705], ["O", "1a", 0.2284, 0.7249, 0.5024], ["O", "1a", 0.2705, 0.2612, 0.5059], ["O", "1a", 0.223, 0.5002, 0.2363], ["O", "1a", 0.224, 0.2382, 0.9975], ["O", "1a", 0.2629, -0.0052, 0.7401], ["O", "1a", 0.2633, 0.7513, 0.0014], ["O", "1a", 0.2652, 0.9915, 0.262], ["O", "1a", 0.4945, 0.2691, 0.7809], ["O", "1a", 0.4924, 0.7236, 0.2599], ["O", "1a", 0.4919, 0.7271, 0.7436], ["O", "1a", 0.4983, 0.2728, 0.2235], ["O", "1a", 0.7341, -0.0044, 0.2188], ["O", "1a", 0.7378, -0.0045, 0.7841], ["O", "1a", 0.7806, 0.285, 0.001], ["O", "1a", 0.7358, 0.6989, 0.0014], ["O", "1a", 0.7232, 0.2155, 0.5023], ["O", "1a", 0.7753, 0.4963, 0.2938], ["O", "1a", 0.7704, 0.496, 0.7106], ["O", "1a", 0.7547, 0.7775, 0.5021], ["O", "1a", 1.001, 0.2303, 0.2767], ["O", "1a", 1.0047, 0.2346, 0.7247], ["O", "1a", 1.0024, 0.7567, 0.7687], ["O", "1a", 1.0022, 0.7621, 0.2342]], "relaxed_in": "r²SCAN+U (U = 1.7 eV on Mn and 1.4 eV on Ti)", "starting_structure": "a calculated one from the Materials Project"}, "ground_state": {"method": "r²SCAN+U", "program": "dft", "energy_above_hull_meV_per_atom": 21, "magnetic_order": "ferrimagnetic", "kind_of_order_is_decided_in_this_method": false}, "notes_on_the_results": {"notes": ["Every transition is moved up by 1.05 eV, which makes the least direct gap 2.26 eV, as in HSE06. That is also its band gap.", "The transition across r²SCAN+U's least direct gap, at Γ, is forbidden or nearly so: its Kane energy 2|p|²/m is under 0.01 eV. The first transition at that point whose mean Kane energy is 1 eV or more lies 0.71 eV higher.", "Some polarisation reaches 1 per μm at 2.52 eV, and at 2.90 eV all of them do, a spread of 0.38 eV. The first polarisation lies at 13° from b and the last nearly perpendicular to the bc plane, 88° apart.", "Up to 9 eV, the mean ε₂, smoothed by 0.1 eV, has a peak of 7.7 at 5.8 eV.", "The mean index rises by 0.1911 from 656 to 486 nm, for an Abbe number of 7.8, which doesn't count, since the crystal absorbs at or near those wavelengths.", "Sunlight (AM1.5G) offers 9.7 mA/cm² above the band gap of 2.26 eV, of which a film 500 nm thick on a mirror, with no reflection at its front, absorbs 5.6. With only the radiative loss of a perfect absorber with that gap, a film's efficiency would be 10.1%.", "The remaining notes are on the crystal's structure and ground state.", "The crystal's relaxation moved far from the starting structure.", "The magnetic order is undecided, since the lowest states are too close to rank with confidence."]}, "run_times": {"this_property": ["HSE06 single point (40 atoms, 16 k-points, spin-polarised): 2.1 min on 16 vCPUs (AMD EPYC).", "r²SCAN+U single point with independent-particle optics (40 atoms, 96 k-points, 48-point k-mesh for the optics, 351 bands, k·p interpolation between the k-points, spin-polarised): 6.8 min on 16 vCPUs (AMD EPYC).", "r²SCAN+U single point with independent-particle optics (40 atoms, 96 k-points, 1 k-point for the optics, 129 empty bands, spin-polarised): 5.6 min on 16 vCPUs (AMD EPYC).", "Together these used 3.9 vCPU-hours."]}}